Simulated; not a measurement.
{"formula": "AgCu3S2", "space_group": "Ibam", "property": "Bader charges", "method": {"name": "r²SCAN, with Bader's analysis of the density", "program": "our DFT code", "known_error": "In our tests on over 100 crystals, our DFT code's and VASP's mean charges of an element differed by 0.01 e in the median, and by about 0.3 e at most, in perchlorates, where our DFT code's match a calculation with all the electrons."}, "notes": ["A Bader charge is not an oxidation state: in a salt it's usually smaller, and in an alloy it also counts how the atoms share the space.", "Our own script averages the atoms' charges, and gives any maximum of the density on a bond between two like atoms of a non-metal or metalloid to those atoms.", "The remaining notes are on the crystal's structure and ground state.", "r²SCAN puts Cu's and Ag's filled d levels too high, so such a compound's gap is typically 0.6 to 1.1 eV too narrow, and can close."], "values": {"mean_charges_e": {"Ag": 0.4, "Cu": 0.4, "S": -0.81}, "mean_basin_volumes_Å3": {"Ag": 19.2, "Cu": 17.2, "S": 21.5}}, "structure": {"cell": {"a": 7.308, "b": 9.159, "c": 6.811}, "sites": [["Ag", "4a", 0, 0, 0.25], ["Cu", "4d", 0.5, 0, 0], ["Cu", "8e", 0.25, 0.25, 0.25], ["S", "8j", 0.2428, 0.1091, 0]], "relaxed_in": "r²SCAN", "starting_structure": "a calculated one from the Alexandria database"}, "ground_state": {"method": "r²SCAN", "program": "our DFT code", "energy_above_hull_meV_per_atom": 92, "magnetic_order": "none"}, "run_times": {"this_property": ["Our DFT code, r²SCAN single point with Bader charges (12 atoms, 192 k-points): 38 s on 4 vCPUs (AMD EPYC)."]}}